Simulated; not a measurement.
{"formula": "AgGeCl3", "space_group": "R3c", "property": "spin–orbit splittings at the band edges", "method": {"name": "r²SCAN with spin–orbit coupling", "program": "dft", "known_error": "In our tests on 11 semiconductors with no atom heavier than tellurium, r²SCAN's split-off energies were typically 5% under the measured ones (in Carrier and Wei, arXiv:cond-mat/0403409), while its gaps are usually too narrow, and its spin splittings have had only one test against measurement (Sakano et al., arXiv:1205.3005)."}, "notes": ["The bands, and so the gap, were made self-consistent with spin–orbit coupling, with no atom moved.", "Coordinates of k are in the reciprocal axes of the conventional cell.", "The remaining notes are on the crystal's structure and ground state.", "r²SCAN+rVV10 puts Cu's and Ag's filled d levels too high, so such a compound's gap is typically 1 to 2 eV too narrow, and can close."], "values": {"r²SCAN_gap_without_the_coupling_eV": 3.4, "r²SCAN_gap_with_the_coupling_eV": 3.38, "valence_top_at": "Γ", "conduction_bottom_at": "near k = (0, 0.22, 0.28)", "valence_spin_splitting_meV": 0, "valence_spin_splitting_coefficient_α_eV_Å": "under 0.05", "conduction_spin_splitting_meV": 17}, "structure": {"cell": {"a": 6.996, "c": 18.781}, "sites": [["Ag", "6a", 0, 0, 0], ["Ge", "6a", 0, 0, 0.1892], ["Cl", "18b", 0.021, 0.2919, 0.1162]], "relaxed_in": "r²SCAN+rVV10", "starting_structure": "a calculated one from the Alexandria database"}, "ground_state": {"method": "r²SCAN+rVV10", "program": "dft", "energy_above_hull_meV_per_atom": 60, "magnetic_order": "none"}, "notes_on_the_results": {"notes": ["Without the coupling, the valence edge at Γ has three levels within 165 meV. With it, the second pair of levels there lies 107 meV lower than the first, and the third 186 meV lower. The closest fit to one threefold level has a split-off energy of 87 meV. That doesn't count as a value, since the fit misses one of the levels by 21 meV.", "Without the coupling, the conduction edge isn't a threefold level that lies clear of the other bands, so it gets no split-off energy.", "Spins at the valence edge: the band's two branches lie within 1 meV of each other. Near Γ they have no splitting that is linear in k, or one with a coefficient under 0.05 eV Å. The fit gives about 0.008, which is too small to be resolved here.", "Spins at the conduction edge: the band's two branches lie 17 meV apart. The edge is a valley away from the k-points at which time reversal makes them meet, so it has no linear coefficient. Of such points the band comes nearest to the edge at the zone-boundary point k = (0, 0.5, 1), 68 meV higher, near which its branches part by 2αk, with α of 0.22 eV Å along [1 0 0], 0.07 roughly along [1 3 1], and next to nothing at right angles to both."]}, "run_times": {"this_property": ["r²SCAN single point, 2 runs (10 atoms): 10 s (50 k-points) and 22 s (162 k-points) on 4 vCPUs (Intel Xeon).", "r²SCAN single point with band energies, 4 runs (10 atoms, 50 k-points): from 24 s (bands at 33 k-points) to 32 s (bands at 55 k-points) on 4 vCPUs (Intel Xeon), summing to 1.8 min.", "r²SCAN+SOC single point with band energies (10 atoms, 50 k-points, with a search for the band edges over many further k-points): 39 s on 16 vCPUs (Intel Xeon).", "Together these used 20 vCPU-minutes."]}}